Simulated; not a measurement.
{"formula": "EuTa2O6", "space_group": "P4/mmm", "property": "Bader charges", "method": {"name": "r²SCAN, with Bader's analysis of the density", "program": "our DFT code", "known_error": "In our tests on over 100 crystals, our DFT code's and VASP's mean charges of an element differed by 0.01 e in the median, and by about 0.3 e at most, in perchlorates, where our DFT code's match a calculation with all the electrons."}, "notes": ["Sites are numbered by element in the order of the structure's list, and are given only where an element's atoms differ by 0.05 e or more.", "A Bader charge is not an oxidation state: in a salt it's usually smaller, and in an alloy it also counts how the atoms share the space.", "Our own script averages the atoms' charges, and gives any maximum of the density on a bond between two like atoms of a non-metal or metalloid to those atoms.", "Electrons between the atoms, as in an electride, count as an atom's unless the density has a maximum there.", "The values leave out spin–orbit coupling.", "The remaining notes are on the crystal's structure and ground state.", "A real form can lie above another if it is made at high pressure or temperature. DFT can also misrank two forms, as r²SCAN puts rutile above anatase, and hcp Co above bcc.", "r²SCAN can make the volume of a compound of divalent Eu 5% too small.", "r²SCAN can choose the wrong magnetic order in a metal."], "caution": "The crystal's structure or ground state is in some doubt; see the notes after the results.", "structure": {"cell": {"a": 3.932, "c": 7.954}, "sites": [["Eu", "1a", 0, 0, 0], ["Ta", "2h", 0.5, 0.5, 0.2599], ["O", "1c", 0.5, 0.5, 0], ["O", "1d", 0.5, 0.5, 0.5], ["O", "4i", 0, 0.5, 0.2299]], "relaxed_in": "r²SCAN", "starting_structure": "a calculated one from the Materials Project"}, "values": {"mean_charges_e": {"Eu": 1.74, "Ta": 3.03, "O": -1.3}, "charges_of_unlike_sites_e": {"O1": -1.37, "O2": -1.21, "O3": -1.3}, "mean_basin_volumes_Å3": {"Eu": 16.1, "Ta": 9.2, "O": 14.2}}, "ground_state": {"method": "r²SCAN", "program": "our DFT code", "energy_above_hull_meV_per_atom": 22, "magnetic_order": "antiferromagnetic"}, "notes_on_the_results": {"notes": ["The basins leave out 3% of the cell, where the density is under 0.001 electrons per bohr³.", "The remaining notes are on the crystal's structure and ground state.", "The crystal lies 22 meV per atom above another structure of this formula, a measured one (COD 9015926) in space group Pnma.", "r²SCAN puts europium's filled 4f states too high, which often closes a gap. In that functional the crystal's electrons nearly fill whole bands, so the real one may well be a semiconductor.", "Spin–orbit coupling takes the ground state's density of states at the Fermi level from 0.26 to 0.00 per eV per atom."]}, "run_times": {"this_property": ["Our DFT code, r²SCAN single point with Bader charges (18 atoms, 392 k-points, spin-polarised): 54 s on 16 vCPUs (AMD EPYC)."]}}